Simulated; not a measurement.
{"formula": "BiNiIn2O6", "space_group": "R3", "property": "band gap", "method": {"name": "HSE06, without phonons or spin–orbit coupling", "program": "dft", "known_error": "In our tests HSE06 left no gap in two magnets that are measured to have one of about 1 eV or more."}, "notes": ["The calculation keeps the crystal's symmetry, so it could miss a gap that needs orbitals or charges to order, or atoms to pair.", "The remaining notes are on the crystal's structure and ground state.", "r²SCAN+U can choose the wrong magnetic order, or give one to a crystal that really has none."], "caution": "The crystal's structure or ground state is in some doubt; see the notes after the results.", "structure": {"cell": {"a": 5.506, "c": 14.527}, "sites": [["Bi", "3a", 0, 0, 0], ["Ni", "3a", 0, 0, 0.4908], ["In", "3a", 0, 0, 0.2794], ["In", "3a", 0, 0, 0.7868], ["O", "9b", 0.0104, 0.2895, 0.3935], ["O", "9b", 0.0355, 0.6775, 0.5566]], "relaxed_in": "r²SCAN+U (U = 2.4 eV on Ni)", "starting_structure": "a calculated one from the Alexandria database"}, "values": {"band_gap_eV": 0.0, "sizes_of_the_largest_moments_within_atomic_spheres_μB": {"Ni": 1.69, "O": 0.14, "Bi": 0.11}}, "ground_state": {"method": "r²SCAN+U", "program": "dft", "energy_above_hull_meV_per_atom": 94, "band_gap_eV": 0.0, "band_gap_with_spin_orbit_eV": 0.0, "magnetic_order": "ferromagnetic"}, "notes_on_the_results": {"notes": ["It isn't counted as a half-metal in HSE06: the minority spin has a gap of 3.41 eV, but the Fermi level lies at or beyond its lower edge.", "The remaining notes are on the crystal's structure and ground state.", "The crystal comes out as a metal with its U, which suits insulators: a U favours moments, and an order of charges or orbitals that would open a gap can be missed."]}, "run_times": {"this_property": ["HSE06 single point with band energies, 2 runs (10 atoms, 5×5×5 k-mesh, bands at 3 k-points, spin-polarised): 57 to 87 s each on 16 vCPUs (AMD EPYC).", "PBEsol+U single point, 2 runs (10 atoms, 25 k-points, spin-polarised): 7 s each on 4 vCPUs (AMD EPYC).", "PBEsol+U search for the lowest filling of the orbitals (10 atoms, 25 k-points, spin-polarised, light settings): 6 s on 4 vCPUs (AMD EPYC).", "Together these used 40 vCPU-minutes."]}}